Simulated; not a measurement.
{"property": "adsorption energy", "adsorbate": "SiH3(NiPr2)", "adsorbate_name": "(diisopropylamino)silane", "adsorbate_formula": "C6H17NSi", "surface": "bare α-Al₂O₃(0001)", "series": ["Adsorption of the monoaminosilanes on bare α-Al₂O₃(0001), changing the amino group", "Adsorption of SiH3(NiPr2) on bare oxides, changing the oxide", "Adsorption of SiH3(NiPr2) on α-Al₂O₃(0001), changing how the surface is ended"], "definition": "The energy of the slab with one adsorbate, less those of the relaxed clean slab and the free adsorbate, so that a negative one means binding. It has no zero-point, thermal or spin–orbit term.", "method": "Plane-wave PAW DFT, with a dipole correction and Gaussian smearing of 0.01 eV, extrapolated to none. r²SCAN+rVV10 relaxed the slabs at a cutoff of 570 eV with the Γ point. rev-vdW-DF2, RPBE-D3, HSE06-D3 and ωB97M-V are self-consistent single points on those structures, at 510 eV (570 for ωB97M-V). D3 is the dftd3 library's, with zero damping for RPBE and Becke–Johnson damping for HSE06. The free adsorbate is in a box, at Γ, relaxed from a conformer that the learned potential OrbMol chose. The DFT code's cutoffs are the middle of a smooth edge, and its single points have its search for lower electronic states. The slab's runs have no spin, and that with the adsorbate was tested for a magnetic state.", "slab": "The slab was cut from the bulk crystal, with 4 Al–O₃–Al layers, of which the lowest is held. Its back is bare and relaxed. Its cell has 56 Al and 84 O, and one adsorbate on one side, which is 0.73 per nm².", "search": "The learned potential PET-MAD with D3 and another learned potential proposed poses from 240 starts and 48 further moves. DFT took a few steps in 13 trials, and went on to relax 8. The search was for the whole molecule, and didn't look for its reactions, whose products may lie much lower. Starts were put in contact, so a barrier may lie between the gas and a structure here.", "known_errors": "Against 25 measured energies of small molecules on bare MgO, TiO₂ and ZnO, r²SCAN+rVV10 passed our check. It missed them by 0.12 eV on average (20% of their mean), always binding too strongly, and changes between like cases by 0.08 eV (23%). The other methods' errors in the energies were 9% in rev-vdW-DF2, 17% in RPBE-D3, 24% in HSE06-D3 and 19% in ωB97M-V. None of those adsorbates had Si, so this case counts as unchecked. In 76 adsorptions of molecules on silicon and, less often, its oxide and nitride, mostly weak ones, the mean differences from our values corrected to CCSD(T) were 8% (0.05 eV) for r²SCAN+rVV10, 10% for rev-vdW-DF2, 12% for ωB97M-V, 15% for RPBE-D3 and 17% for HSE06-D3. In 70 random cases, two searches that were at least as thorough as this one differed by over 0.05 eV in five (by up to 1.2 eV, or about 50%), and in a sixth only one of them found a minimum with the molecule whole. So a lower structure is missed in a few per cent or more. In 25 cases, 1.3 to 2 times the area moved the energy by 0.02 eV on average (1%), and 0.19 at most. In 27 cases on nine crystalline faces, a slab half as thick again moved it by 0.01 eV on average (1%) and 0.08 at most, but on rutile TiO₂(110) the thickness moved it by up to 0.3 eV (12%).", "adsorption_energy_eV": {"r²SCAN+rVV10": -1.92, "rev-vdW-DF2": -1.72, "RPBE-D3": -1.85, "HSE06-D3": -2.12, "ωB97M-V": -2.05}, "agreement": "The 5 functionals agree on the sign. They span 0.40 eV, or 21% of r²SCAN+rVV10's value.", "lower_product_from_another_start": {"about": "So in r²SCAN+rVV10 the whole adsorbate is at best metastable. The barrier to this wasn't calculated and may be high, and other products may lie lower.", "binding": "It is split into C6H16NSi (bonded to the surface's Al and O) and H (bonded to the surface's Al). Within the adsorbate 1 Si–H bond opened. Within the slab 1 Al–O bond opened.", "energy_from_the_same_zero_eV": {"r²SCAN+rVV10": -2.23, "rev-vdW-DF2": -2.02, "RPBE-D3": -2.09, "HSE06-D3": -2.42, "ωB97M-V": -2.37}}, "log10_of_the_desorption_rate_per_s": {"about": "Only an estimate, which takes the binding energy for the barrier. Its prefactor of 1e16 per second is assumed, and could be off by two or three powers of ten. Each 0.1 eV of error in the energy is about another, and r²SCAN+rVV10 mostly binds too strongly, so the true rate is probably higher, and may lie outside the range. A reaction may come first.", "150 °C": {"r²SCAN+rVV10": -7, "range_over_the_functionals": [-9, -4]}, "300 °C": {"r²SCAN+rVV10": -1, "range_over_the_functionals": [-3, 1]}}, "in_r²SCAN+rVV10": {"geometry": {"about": "A bond here is a distance within 0.4 Å of the sum of two covalent radii, or 0.3 Å with H.", "binding": "Its N is bonded to 1 Al of the surface.", "bonds_to_the_surface": {"adsorbate N (which had bonds to 2 C and 1 Si) to surface Al (which had bonds to 3 O)": {"ang": [2.04], "bond_index_ICOBI": [0.44]}}, "height_of_its_lowest_N_over_the_outermost_Al_and_O_ang": 2.52, "its_most_changed_bonds_free_and_adsorbed_ang": {"Si–N": [[1.715, 1.817]], "C–N": [[1.469, 1.543], [1.471, 1.53]], "Si–H": [[1.484, 1.469], [1.485, 1.475], [1.495, 1.486]]}, "angles_free_and_adsorbed_deg": {"at its bonded N": [[117.0, 118.6, 122.6], [110.0, 113.0, 114.7]]}, "largest_move_in_the_slab_but_for_H_ang": {"Al": 0.39}, "shortest_distance_to_its_periodic_images_ang": 6.6}, "parts_of_the_energy_eV": {"straining_the_slab": 0.47, "straining_the_adsorbate": 0.51, "joining_the_two_in_those_shapes": -2.9}, "rVV10's_term_within_the_whole_eV": -0.6, "bader_charges_e": {"net_on_the_adsorbate's_atoms": 0.0, "at_its_closest_bonds_before_and_after": {"adsorbate N (which had bonds to 2 C and 1 Si)": [-1.54, -1.58], "surface Al (which had bonds to 3 O)": [2.55, 2.56]}}, "dipole_of_the_free_adsorbate_debye": 1.41, "shift_of_the_vacuum_level_on_adsorption_eV": -0.57, "other_relaxed_structures": [{"binding": "Its N is bonded to 1 Al of the surface.", "closest_bonds": ["adsorbate N (which had bonds to 2 C and 1 Si) to surface Al (which had bonds to 3 O), 2.02 Å"], "energy_from_the_same_zero_eV": -1.87}, {"binding": "Its Si is bonded to 1 O of the surface; 2 of its H are each bonded to 1 Al of the surface.", "closest_bonds": ["adsorbate Si (which had bonds to 3 H and 1 N) to surface O (which had bonds to 3 Al), 1.73 Å", "adsorbate H (which had bonds to 1 Si) to surface Al (which had bonds to 3 O), 1.66 Å"], "energy_from_the_same_zero_eV": -1.73}, {"binding": "Its H is near enough to the surface's Al for a long or partial bond.", "closest_bonds": ["adsorbate H (which had bonds to 1 Si) to surface Al (which had bonds to 3 O), 1.84 Å"], "energy_from_the_same_zero_eV": -1.18}], "structure": {"about": "In Å, from the slab's nearest atom, with z along the outward normal.", "cell_ang": [[12.576, 0.0, 0.0], [-6.288, 10.891, 0.0], [0.0, 0.0, 28.0]], "adsorbate": ["Si 1.86 -0.41 2.38", "H 2.06 -0.28 3.85", "H 2.68 0.61 1.71", "H 2.20 -1.78 1.96", "C -2.21 -1.19 2.29", "C -0.70 -1.41 2.36", "C -0.31 -2.11 3.66", "N 0.10 -0.14 2.03", "C -0.45 1.14 2.66", "C -0.71 1.06 4.16", "C 0.49 2.32 2.40", "H -2.59 -0.67 3.17", "H -2.51 -0.66 1.39", "H -2.68 -2.17 2.27", "H -0.44 -2.10 1.54", "H -0.52 -1.52 4.55", "H 0.73 -2.42 3.68", "H -0.91 -3.03 3.73", "H -1.39 1.33 2.14", "H 0.21 0.83 4.71", "H -1.48 0.35 4.44", "H -1.04 2.05 4.49", "H 0.80 2.39 1.36", "H -0.05 3.24 2.65", "H 1.37 2.27 3.04"], "nearest_atoms_of_the_slab": ["Al 0.00 0.00 0.00", "O -0.26 1.61 -0.55", "O -1.26 -1.03 -0.57", "O 2.30 2.04 -0.53", "O -3.85 -1.45 -0.54", "O 0.62 -3.00 -0.51", "O 0.68 4.06 -0.53", "O -2.91 0.96 -0.51", "O 4.21 0.10 -0.54", "O 1.54 -0.58 -0.53", "O 3.19 -2.62 -0.53", "Al -0.88 -2.56 -1.40", "Al -3.58 -3.12 -0.45", "O -2.00 -3.69 -0.53", "Al 0.89 2.56 -1.68", "Al -2.66 -0.51 -1.69", "Al 2.67 0.51 -1.40", "Al 4.50 -1.56 -0.45", "Al -0.90 4.66 -0.44", "Al 3.60 3.11 -0.45", "Al -4.49 1.55 -0.45", "Al 0.91 -4.67 -0.45", "O -2.19 3.58 -0.53", "Al -1.77 2.05 -1.39", "Al 1.78 -2.06 -1.67", "O 5.18 2.52 -0.53"]}}, "orbital_levels_from_the_vacuum_eV": {"about": "A thin slab's edges differ from a thick crystal's, and may be those of either face. An empty level within 1.2 eV of the vacuum is left out.", "r²SCAN+rVV10": {"clean_slab_over_the_whole_zone": {"highest_filled": -6.63, "lowest_empty": -1.29}, "free_adsorbate": {"highest_filled": -5.15}, "with_the_adsorbate_on_the_mesh": {"highest_filled": -5.98, "shares_of_those_on_the_adsorbate": [0.02]}}, "HSE06": {"clean_slab_over_the_whole_zone": {"highest_filled": -7.37}, "free_adsorbate": {"highest_filled": -5.83}, "with_the_adsorbate_on_the_mesh": {"highest_filled": -6.76, "shares_of_those_on_the_adsorbate": [0.01]}}}, "runs_below": "They are those on the slab with its adsorbate, and any that ran out of memory. The references' had like inputs, and are left out with their warnings. The first steps were stopped after six on purpose, which the DFT code can call a failure.", "run_times": ["relaxations with a learned potential, and not DFT (165 atoms): 44 s on one shared H100.", "search for poses with the learned potential PET-MAD-S 1.6.0 and D3 (165 atoms): 1,940 s on 16 vCPUs (AMD EPYC).", "r²SCAN+rVV10 first steps from several poses in the DFT code, 5 runs (165 atoms): 126 to 1,137 s each on 8 vCPUs (AMD EPYC, AMD EPYC 9755, Intel Xeon).", "r²SCAN+rVV10 relaxation, 8 runs (165 atoms): 54 to 324 s each on 8 vCPUs (AMD EPYC, AMD EPYC 9755, Intel Xeon).", "r²SCAN+rVV10 single point, 5 runs (165 atoms): 151 to 262 s each on 8 vCPUs (AMD EPYC, AMD EPYC 9755, Intel Xeon).", "rev-vdW-DF2 and RPBE single points, 2 runs (165 atoms): 60 to 79 s each on 8 vCPUs (AMD EPYC, AMD EPYC 9755).", "HSE06 single point (165 atoms): 19 s on one H200.", "ωB97M-V single point (165 atoms): 25 s on one H200.", "HSE06 single point (165 atoms): 596 s on 8 vCPUs (AMD EPYC 9755).", "ωB97M-V single point (165 atoms): 1,668 s on 8 vCPUs (AMD EPYC 9755)."]}